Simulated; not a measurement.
{"formula": "Cu2Mn3O8", "space_group": "C2/m", "property": "surface energy and band edges", "of": {"face": "(3 1 -1)", "termination": "O, with MnO2 at 0.42 Å beneath it as cut"}, "method": {"name": "r²SCAN+U (U = 1.7 eV on Mn) on a slab", "program": "dft", "known_error": "Magnets with a gap are untested, and on ten faces of other crystals ionisation energies were on average 0.8 eV too low in r²SCAN and 0.4 eV off in HSE06, and up to 1.7 and 1.1 too low. No slab in those tests had a U."}, "notes": ["The slab was started in the crystal's magnetic order, and no other was tried at the face.", "The moments are sizes, for each element's outermost atoms, however deep those lie. Each is within a sphere whose radius is about 0.4 of its atom's shortest bond, so a change in that bond at the face changes the value by that alone.", "The cut breaks 7.9 Cu–O (2.01 to 2.08 Å) and 7.9 Mn–O (1.93 to 1.94 Å) bonds per nm², for the two new faces together.", "With a U, the d or f electrons at a face may have several states, and no other was sought.", "The slab is bare and stoichiometric. A learned potential (PET-OMat) chose its cut and starting positions, from which r²SCAN+U relaxed it, with its middle held. A reconstruction may have been missed.", "The remaining notes are on the crystal's structure and ground state.", "r²SCAN binds monovalent Cu in oxides too weakly against divalent Cu and the metal, by about 0.1 eV for each Cu atom in our test against measurement. So it makes Cu₂O unstable against CuO and Cu, though the real one is stable.", "r²SCAN+U can choose the wrong magnetic order, or give one to a crystal that really has none."], "caution": "The crystal's structure or ground state is in some doubt; see the notes after the results.", "structure": {"cell": {"a": 9.601, "b": 5.635, "c": 4.934, "beta": 100.83}, "sites": [["Cu", "4i", 0.2825, 0, 0.9329], ["Mn", "2a", 0, 0, 0], ["Mn", "4h", 0, 0.258, 0.5], ["O", "4i", 0.1006, 0, 0.362], ["O", "4i", 0.3973, 0, 0.6157], ["O", "8j", 0.1193, 0.2283, 0.8639]], "relaxed_in": "r²SCAN+U (U = 1.7 eV on Mn)", "starting_structure": "a measured one from the Crystallography Open Database", "slab": {"atoms": 182, "thickness_A": 18.0, "surface_cell": {"a": 7.49, "b": 13.63, "gamma": 94.5}}}, "values": {"surface_energy_J_per_m2": 1.01, "ionisation_energy_eV": 6.59, "electron_affinity_eV": 5.82, "gap_at_face_eV": 0.77, "tensile_surface_stress_averaged_over_directions_N_per_m": 1.0, "outer_atoms_move_out_from_slab_middle_A": {"O": -0.06}, "moment_within_spheres_of_topmost_atoms_μB": {"Mn": 2.54, "Cu": 0.63}, "their_moment_within_spheres_in_the_crystal_μB": {"Mn": 2.58, "Cu": 0.66}}, "ground_state": {"method": "r²SCAN+U", "program": "dft", "energy_above_hull_meV_per_atom": 12, "magnetic_order": "antiferromagnetic"}, "notes_on_the_results": {"notes": ["HSE06 wasn't run on this slab, and so gives no band edges, but it gives the crystal a gap of 2.87 eV.", "The remaining notes are on the crystal's structure and ground state.", "In rougher runs, whose k-points may differ, another magnetic order has nearly the lowest one's energy, and a gap in r²SCAN+U that is about 0.5 eV narrower.", "The crystal has moments on Cu, which has no U, and in our tests on such compounds the gap in r²SCAN+U was typically a third of HSE06's."]}, "run_times": {"this_property": ["The learned potential PET-OMat, first guess at the structure, which DFT may not use (26 atoms): 8 s on 4 vCPUs (Intel Xeon).", "The learned potential PET-OMat, screening and relaxations of candidate slabs, 5 runs: from 11 s (at most 96 atoms) to 4.2 min (at most 198 atoms, 7 faces) on 16 vCPUs (Intel Xeon), summing to 10 min.", "r²SCAN+U relaxation in a fixed cell, 6 runs (spin-polarised, cell with vacuum): from 90 s (52 atoms, 20 k-points, 5 steps) to 6.6 min (182 atoms, 6 k-points, 4 steps) on 16 vCPUs (AMD EPYC), summing to 22 min.", "r²SCAN+U single point, 11 runs (spin-polarised): from 15 s (26 atoms, 120 k-points) to 9.4 min (182 atoms, 12 k-points, cell with vacuum) on 16 vCPUs (AMD EPYC), summing to 28 min.", "r²SCAN+U single point with band energies, 4 runs (spin-polarised): from 10 s (26 atoms, 75 k-points, bands at 1 k-point) to 11 min (182 atoms, 12 k-points, bands at 17 k-points, cell with vacuum) on 16 vCPUs (AMD EPYC), summing to 23 min.", "r²SCAN+U single point with band energies (26 atoms, 30 k-points, bands at 1 k-point, spin-polarised): 17 s on 4 vCPUs (AMD EPYC).", "HSE06 single point with band energies (26 atoms, 30 k-points, bands at 4 k-points, spin-polarised): 61 s on 16 vCPUs (AMD EPYC).", "HSE06 single point (52 atoms, 12 k-points, spin-polarised, cell with vacuum): 77 min on 16 vCPUs (AMD EPYC).", "HSE06 single point (78 atoms, 8 k-points, spin-polarised, cell with vacuum): 2.0 h on 32 vCPUs (AMD EPYC).", "Together these used 107 vCPU-hours.", "These runs were for 3 cuts of its faces together."]}}